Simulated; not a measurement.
{"formula": "C14H15NO2", "space_group": "P-1", "property": "band gap under pressure", "method": {"name": "r²SCAN+rVV10, from cells of slightly less and more volume with the shape and atoms relaxed, at 0 K", "program": "dft", "known_error": "In our tests of r²SCAN on nine mostly stiff crystals without moments, the gap's dE/d ln V was on average 1.0 eV from the measured one and its dE/dP 7 meV per GPa, though a soft crystal's error per GPa can be many times that."}, "notes": ["Its molecules, chains or layers are only weakly bound to one another, so the modulus, and any slope per GPa, is rough.", "The remaining notes are on the crystal's structure and ground state.", "In a crystal of molecules, the gap in r²SCAN+rVV10 was typically 35 to 45% narrower than by G₀W₀ in our tests."], "caution": "Some of these results are doubtful; see the notes after them.", "values": {"gap_slope_with_pressure_meV_per_GPa": -62.9, "gap_slope_with_log_volume_eV": 0.78, "least_direct_gap_slope_with_log_volume_eV": 0.5, "hydrostatic_bulk_modulus_GPa": 12.4}, "structure": {"cell": {"a": 6.901, "b": 8.487, "c": 10.226, "alpha": 64.7, "beta": 89.6, "gamma": 83.45}, "sites": [["C", "2i", 0.1628, 0.0368, 0.3376], ["C", "2i", 0.1748, 0.7308, 0.1745], ["C", "2i", 0.225, 0.585, 0.6046], ["C", "2i", 0.223, 0.3104, 0.1532], ["C", "2i", 0.2214, 0.4922, 0.109], ["C", "2i", 0.2514, 0.2416, 0.0529], ["C", "2i", 0.2497, 0.6001, 0.9653], ["C", "2i", 0.278, 0.3515, 0.9073], ["C", "2i", 0.2769, 0.5317, 0.8637], ["C", "2i", 0.3015, 0.2828, 0.7999], ["C", "2i", 0.3013, 0.3062, 0.5727], ["C", "2i", 0.3107, 0.6478, 0.7082], ["C", "2i", 0.3369, 0.114, 0.8087], ["C", "2i", 0.3364, 0.1295, 0.6651], ["H", "2i", 0.0359, 0.0272, 0.2788], ["H", "2i", 0.0654, 0.6108, 0.5985], ["H", "2i", 0.0727, 0.8052, 0.0814], ["H", "2i", 0.1368, 0.9834, 0.4528], ["H", "2i", 0.1181, 0.7487, 0.2675], ["H", "2i", 0.2494, 0.1025, 0.0855], ["H", "2i", 0.2448, 0.7818, 0.681], ["H", "2i", 0.2495, 0.7399, 0.9303], ["H", "2i", 0.2799, 0.6511, 0.4966], ["H", "2i", 0.2925, 0.9623, 0.3205], ["H", "2i", 0.2865, 0.3734, 0.4561], ["H", "2i", 0.3192, 0.7757, 0.1513], ["H", "2i", 0.366, -0.0054, 0.9073], ["H", "2i", 0.3642, 0.0246, 0.6318], ["H", "2i", 0.4677, 0.6521, 0.6928], ["O", "2i", 0.1907, 0.215, 0.2956], ["O", "2i", 0.1873, 0.5475, 0.2147], ["N", "2i", 0.2832, 0.3973, 0.6555]], "relaxed_in": "r²SCAN+rVV10", "starting_structure": "a measured one from the Crystallography Open Database"}, "ground_state": {"method": "r²SCAN+rVV10", "program": "dft", "energy_above_hull_meV_per_atom": 195, "band_gap_eV": 3.0, "magnetic_order": "none"}, "notes_on_the_results": {"notes": ["With 2% less and more volume (steps of 0.02 in ln V), and the shape and atoms relaxed, the pressure changes by +0.27 and −0.22 GPa, which is a bulk modulus of 12.4 GPa. Each 1% of volume changes a by 0.43%, b by 0.29% and c by 0.21%, and the angles too.", "The r²SCAN+rVV10 gap changes by −16 meV when squeezed and by +16 meV when stretched, so dE/d ln V is 0.78 eV and dE/dP is −62.9 meV per GPa.", "The least direct gap changes by −10 meV when squeezed and by +10 meV when stretched, so its dE/d ln V is 0.50 eV and its dE/dP is −40.0 meV per GPa.", "A slope of under 1 eV in the volume is within the method's error, so even its sign is unsure.", "The remaining notes are on the crystal's structure and ground state.", "Its volume ends 6% smaller than in the measured structure from which it began. The calculation leaves out thermal and zero-point expansion."]}, "run_times": {"this_property": ["r²SCAN+rVV10 relaxation in a fixed cell, 11 runs (64 atoms, 90 k-points): from 23 s (4 steps) to 3.9 min (9 steps) on 16 vCPUs, summing to 22 min.", "r²SCAN+rVV10 single point with band energies, 3 runs (64 atoms, 24 k-points, bands at 58 k-points): 10 to 34 s each on 16 vCPUs, summing to 72 s.", "Together these used 6.1 vCPU-hours."]}}